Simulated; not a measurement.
{"formula": "CdZnTe2", "space_group": "P3m1", "property": "relaxed structure and formation energy", "method": {"name": "r²SCAN+rVV10", "program": "dft", "known_error": "On compounds with a large volume per atom in our tests, it missed measured formation enthalpies by 0.06 eV per atom and volumes by 1.7% on average. Its competing phases and elements may have used any of our builds. Put on one zero, their energies agreed within 0.13 meV per atom in nine of ten, but about one magnetic run in fifty ended in another state."}, "notes": ["A learned potential took the relaxation's first steps, and DFT finished it. No distortion of lower symmetry was looked for, except any that an order of spins or orbitals brings, so the crystal may be unstable against one.", "The values with spin–orbit coupling rest on a further run, with no atom moved. All the others leave it out.", "The hull is built from a list of measured and predicted phases of these elements, in the same method. Most of those were relaxed by a learned potential and then loosely by DFT, which in a few left the potential's cell as it was.", "A label such as Te1 counts that element's sites, in the structure's order.", "The formation energy is relative to hcp Cd, hcp Zn and trigonal Te.", "The gap in r²SCAN+rVV10 is typically 20 to 30% too narrow, by our tests.", "With spin–orbit coupling a gap in r²SCAN+rVV10 is usually too narrow, so it needn't be nearer the real one than the gap without."], "structure": {"cell": {"a": 4.434, "c": 7.355}, "sites": [["Cd", "1a", 0, 0, 0], ["Zn", "1b", "1/3", "2/3", 0.4924], ["Te", "1a", 0, 0, 0.3819], ["Te", "1b", "1/3", "2/3", 0.8508]], "relaxed_in": "r²SCAN+rVV10", "before_relaxation": {"source": "a calculated one from the Alexandria database", "space_group": "P3m1", "cell": {"a": 4.506, "c": 7.457}, "sites": [["Cd", "1a", 0, 0, 0], ["Zn", "1b", "1/3", "2/3", 0.4935], ["Te", "1a", 0, 0, 0.3828], ["Te", "1b", "1/3", "2/3", 0.853]]}}, "values": {"formation_energy_eV_per_atom": -0.5, "energy_above_hull_meV_per_atom": 25, "cohesive_energy_eV_per_atom": 2.51, "band_gap_eV": 1.25, "gap_is_direct": true, "least_direct_gap_eV": 1.25, "density_g_per_cm3": 5.74, "volume_Å3_per_atom": 31.31, "magnetic_order": "none", "formation_energy_with_spin_orbit_eV_per_atom": -0.492, "band_gap_with_spin_orbit_eV": 0.98, "least_direct_gap_with_spin_orbit_eV": 0.98, "dimensions_of_bonding": 3, "is_polar": true, "nearest_neighbours_Å": {"Zn–Te": 2.64, "Cd–Te": 2.79}, "neighbours": {"Cd": "4 Te (3 at 2.79 and 1 at 2.81 Å) [CdTe₄ tetrahedron, angles 105 to 113°]", "Zn": "4 Te (1 at 2.64 and 3 at 2.69 Å) [ZnTe₄ tetrahedron]", "Te1": "3 Zn at 2.69 Å and 1 Cd at 2.81 Å", "Te2": "1 Zn at 2.64 Å and 3 Cd at 2.79 Å"}, "lowest_mixture_of_other_formulas": [{"formula": "CdTe", "space_group": "F-43m", "share_of_atoms": 0.5, "formation_energy_eV_per_atom": -0.517, "structure_is_from": "the Materials Project"}, {"formula": "ZnTe", "space_group": "F-43m", "share_of_atoms": 0.5, "formation_energy_eV_per_atom": -0.534, "structure_is_from": "the Materials Project"}], "energy_above_that_mixture_meV_per_atom": 25}, "notes_on_the_results": {"notes": ["Through its 4 Te, Cd shares corners with 6 Cd (Cd–Te–Cd 105°) and 6 Zn. Through its 4 Te, Zn shares corners with 6 Cd and 6 Zn (Zn–Te–Zn 111°).", "Another structure of this formula, one from the Materials Project in space group I-42d, lies 22 meV per atom below the crystal. That structure has a formation energy of −0.522 eV per atom and 31.2 Å³ per atom, and is listed with 8 atoms in its primitive cell. On its own mesh of k-points, that structure's gap is 1.4 eV in r²SCAN+rVV10.", "No moments survive from a start with parallel spins.", "The band gap is direct, at Γ."]}, "run_times": {"relaxation_and_ground_state": ["The learned potential PET-MAD, first guess at the structure, which DFT may not use (4 atoms): 9 s on 4 vCPUs (AMD EPYC).", "r²SCAN+rVV10 single point, 3 runs (4 atoms): from 4 s (75 k-points, spin-polarised) to 12 s (375 k-points) on 4 vCPUs (AMD EPYC), summing to 23 s.", "r²SCAN+rVV10 relaxation (4 atoms, 75 k-points, 4 steps): 5 s on 4 vCPUs (AMD EPYC).", "r²SCAN+rVV10 single point with band energies, 2 runs (4 atoms, 75 k-points): 3 s (bands at 7 k-points) and 6 s (bands at 68 k-points) on 4 vCPUs (AMD EPYC).", "r²SCAN+rVV10+SOC single point with band energies (4 atoms, 75 k-points, bands at 8 k-points): 15 s on 4 vCPUs (AMD EPYC).", "r²SCAN+rVV10+SOC single point with band energies (4 atoms, 75 k-points, with a search for the band edges over many further k-points): 6 s on 16 vCPUs (AMD EPYC).", "Together these used 5.7 vCPU-minutes."]}}